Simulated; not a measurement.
{"formula": "CaZnOS", "space_group": "P6_3mc", "property": "relaxed structure and ground state", "method": {"name": "optB86b-vdW", "program": "VASP 6.6.1", "in_general": "The crystal is relaxed with density functional theory in VASP, a plane-wave PAW code, using optB86b-vdW, a nonlocal van der Waals functional, with spin. DFT starts from a learned potential's guess (PET-MAD or PET-OMat) where that lies near the starting structure, and from the starting structure too where the guess goes far. A few collinear magnetic orders are tried wherever a moment survives, and the relaxation keeps the starting symmetry unless such an order lowers it. All this is at 0 K, for perfectly ordered crystals, without zero-point energy, spin–orbit coupling or a Hubbard U. VASP gives the energies, forces and stresses, and our own optimiser moves the atoms and the cell, with the stress corrected for the finite cutoff."}, "structure": {"cell": {"a": 3.746, "c": 11.332}, "sites": [["Ca", "2b", "1/3", "2/3", 0], ["Zn", "2a", 0, 0, 0.2296], ["O", "2a", 0, 0, 0.0612], ["S", "2b", "1/3", "2/3", 0.3132]], "relaxed_in": "optB86b-vdW", "starting_structure": "a calculated one from the Materials Project", "before_relaxation": {"space_group": "P6_3mc", "cell": {"a": 3.779, "c": 11.515}, "sites": [["Ca", "2b", "1/3", "2/3", 0], ["Zn", "2a", 0, 0, 0.2287], ["O", "2a", 0, 0, 0.0609], ["S", "2b", "1/3", "2/3", 0.3107]]}}, "values": {"volume_Å3_per_atom": 17.21, "density_g_per_cm3": 3.7, "formation_energy_eV_per_atom": -2.006, "band_gap_eV": 2.78, "least_direct_gap_eV": 2.78, "magnetic_order": "none"}, "notes_on_the_results": {"notes": ["Relaxed CaZnOS: space group P6_3mc, 8 atoms in the primitive cell, 17.21 Å³ per atom, 3.70 g/cm³", "Neighbours: Ca has 3 O at 2.27 Å and 3 S at 3.03 Å [CaO₃S₃ octahedron, angles 76 to 111°; 1 more S at 3.55 Å]. Zn has 1 O at 1.91 Å and 3 S at 2.36 Å [ZnOS₃ tetrahedron, angles 105 to 114°]. O has 1 Zn at 1.91 Å and 3 Ca at 2.27 Å. S has 3 Zn at 2.36 Å and 3 Ca at 3.03 Å. The shortest Ca–Zn distance is 3.38 Å, Ca–Ca 3.75 Å and Zn–Zn 3.75 Å.", "Formation energy: −2.006 eV per atom, from fcc Ca (space group Fm-3m), hcp Zn (space group P6_3/mmc), O₂ molecules and orthorhombic S₈ (space group Fddd).", "Magnetism: no moments survive from a start with parallel spins.", "Band gap (optB86b-vdW): 2.78 eV, direct, at Γ."]}, "run_times": {"this_calculation": ["VASP, optB86b-vdW single point, 2 runs (8 atoms): 49 s (192 k-points) and 55 s (50 k-points, spin-polarised, light settings) on 16 vCPUs (AMD EPYC).", "The learned potential PET-OMat, finite-difference Hessian to precondition DFT's relaxation (8 atoms): 7 s on 4 vCPUs (Intel Xeon).", "VASP, optB86b-vdW relaxation (8 atoms, 50 k-points, 3 steps): 74 s on 16 vCPUs (AMD EPYC).", "VASP, optB86b-vdW single point with band energies (8 atoms, 72 k-points, bands at 66 k-points): 50 s on 16 vCPUs (AMD EPYC).", "Together these used 61 vCPU-minutes."]}}